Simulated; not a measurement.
{"property": "core-level binding energies and their shifts (XPS)", "surface": "bare Si(111), with adatoms and rest atoms (2×2)", "species": "aniline (aniline), adsorbed whole. 2 of its C are each bonded to 1 Si of the surface.", "structure_from": "r²SCAN+rVV10 in our DFT code relaxed it, after a search with a learned potential. It's the lowest structure found in which the adsorbate stays whole, and its reactions, which may lead lower, weren't searched for. In that functional it lies at -1.24 eV from the clean slab and the free adsorbate.", "series": ["Core levels after adsorption of aniline on Si(111), changing how the surface is ended"], "slab": "The slab was cut from the bulk crystal, with 3 bilayers, adatoms on T4 sites and an H-capped back. The lowest bilayer and its H are held. Here its cell has 75 Si, 19 H, N and 6 C in all, on 1.54 nm², which makes 0.65 of the added species per nm². The (2×2) pattern is a model of the real face's larger 7×7 reconstruction.", "definition": "A binding energy is the energy that takes one electron out of that atom's core shell, with the other electrons relaxed and the nuclei held, as in the main line of an X-ray photoelectron spectrum (XPS). It counts from the clean face's vacuum level, with the substrate's own lines held where they are on the clean face, as spectra are aligned in practice. A measured spectrum counts from the sample's Fermi level, and so lies several eV lower, so it's the distances between the lines here, the substrate's included, that compare with one. A shift is this line less the other, so that a positive one is a higher binding energy. Its initial-state part is the change in the depth of the shell's Kohn–Sham level without a hole, and its final-state part is the rest, which is negative where the hole is better screened. Satellites, multiplets and vibrations are left out.", "method": "Plane-wave PAW DFT in VASP 6.6.1, in r²SCAN, HSE06 and PBEsol, all on that one structure, with a cutoff of 450 eV, real-space projectors, Gaussian smearing of 0.05 eV, a shifted 2×2 mesh, and the Coulomb kernel cut off across the vacuum. The PAW files are Si_GW, H, N_GW and C. Each energy is the difference of two self-consistent total energies, with and without the hole (ΔSCF). The hole is spherical and has no spin, and the rest of the core is frozen. The runs have no spin. The electron leaves the slab. Our own classical correction turns the thin slab, with a hole in every cell, into a thick solid with one hole. It treats the hole as a charge in a layered dielectric (after Komsa and Pasquarello, Phys. Rev. Lett. 110, 095505, 2013), whose permittivity is the slab's own answer to a field in r²SCAN. With a hole the bands' fillings are held, with few or no empty bands, so VASP's warnings of too few bands and of their order are expected. The energy is minimised until a step gains under 3 meV, or for at most 16 steps (twice, if those still gain over 30), in PBEsol from the ground state's orbitals, and then in each other functional from the last one's. That aims at the state which grows out of the ground state, though where the hole pulls an empty level down, electrons can drift into it. HSE06 took one point of that mesh, plus r²SCAN's change from there to the whole mesh. Charges are Bader's, from critic2, and count the hole's own. They're only a rough guide to a shift, since a hole makes its atom's basin swell, and the border between two atoms of one element moves easily. So a species' gain of Bader electrons overstates what the hole draws from the slab, most of all where its atom is bonded to the surface. A bond here is a distance within about 0.4 Å of the sum of two covalent radii.", "scale": "The calculation gives only differences, so each functional is made to match one measured line of each element, which no shift depends on: C 1s at 290.84 eV in CH4 gas (as given by Wang and Chong, 2025); N 1s at 405.52 eV in NH3 gas (as given by Jana and Herbert, 2023); Si 2p3/2 at 107.1 eV in SiH4 gas (our estimate from the 107.3 eV that Ozaki et al., 2016 give for Si 2p, which we take for the doublet's centre).", "known_errors": "Our lab check was on bare and ended faces of Si, Ge, diamond and SiC, small organic molecules on Si and Ge, and bare III–V faces. r²SCAN missed 31 measured shifts between two lines of one element in one sample by 0.12 eV on average, or 25% of their mean size (HSE06 by 0.12 eV and PBEsol by 0.14 eV), and by 0.6 at most, and had the right sign in 24 of the 25 of 0.2 eV or more. It missed 6 distances between lines of unlike elements by 0.17 eV on average, or 0.06% (HSE06 by 0.16 eV and PBEsol by 0.24 eV), and by 0.3 at most. In a change of those from one species or surface to another it missed by 0.23 eV, or 25% of the changes' mean size. That met our own marks. On the molecules by which we chose the PAW files, r²SCAN's shifts differed on average from those of all-electron PySCF, whose whole core relaxes, by 0.05 eV for C (1%; 10 molecules; 0.03 eV in the final-state part alone), 0.04 eV for N (1%; 8 molecules; 0.02 eV in the final-state part alone) and 0.18 eV for Si (7%; 6 molecules; 0.11 eV in the final-state part alone). In tests on a few insulators and semiconductors, a line moved by 0.03 eV on average and 0.16 at most with the holes twice as far apart, at the same coverage (21 holes, in PBEsol); by 0.03 eV on average and 0.10 at most with a thicker slab (9 holes, in PBEsol); by 0.01 eV on average and 0.08 at most with a finer k-mesh (15 holes, in PBEsol); by 0.03 eV on average and 0.13 at most with a cutoff of 600 eV and exact projectors (9 holes, in r²SCAN). No shift of a surface species from a free molecule was checked against measurements, and such a one also has the error of the face's vacuum level. The lines are for this coverage, and include the field of the species in the other cells. In three PBEsol tests outside metals, a quarter of the coverage moved a line by 0.14 to 0.37 eV, or 14 to 27% of the species' change to the vacuum level. A line also depends on its structure: bonds 0.02 Å shorter moved one molecule's Hf 4f by 0.22 eV.", "substrate": {"about": "Its own lines are of a hole on one atom near the clean slab's middle, which is only 4 Å under its outermost atoms, moved by their initial-state shifts to the mean of that element's atoms there.", "binding_energy_eV": {"Si 2p3/2": {"r²SCAN": 104.08, "HSE06": 104.1, "PBEsol": 104.23}}, "electronic_permittivity_in_the_slab's_middle_in_r²SCAN": 14.1, "change_of_the_vacuum_level_from_the_clean_face's_in_r²SCAN_eV": -0.34}, "lines": [{"line": "C 1s", "atom": "C1", "which_is": "C in aniline, bonded to H and 2 C, and to Si of the surface", "atoms_like_it_with_itself": 2, "bond_lengths_ang": {"H": [1.09], "C": [1.48, 1.49], "surface Si": [2.01]}, "height_over_the_clean_face's_outermost_heavy_atom_ang": 1.9, "binding_energy_eV": {"r²SCAN": 289.12, "HSE06": 289.1, "PBEsol": 289.2}, "shifts": [{"from": "free aniline's C bonded to H and 2 C (the one at 289.86 eV in r²SCAN, 1.39 and 1.40 Å from its heavy neighbours)", "eV": {"r²SCAN": -0.75, "HSE06": -0.81, "PBEsol": -0.76}, "initial-state_part_in_r²SCAN_eV": 1.29, "final-state_part_in_r²SCAN_eV": -2.04}], "in_r²SCAN": {"bader_charge_without_and_with_the_hole_e": [-0.53, -1.35], "species'_gain_of_bader_electrons_with_the_hole": 0.45, "range_of_the_like_atoms'_initial-state_shifts_from_this_one_eV": [0.0, 0.08], "correction_for_the_hole's_images_already_included_eV": 2.07}}, {"line": "N 1s", "atom": "N2", "which_is": "N in aniline, bonded to 2 H and C", "atoms_like_it_with_itself": 1, "bond_lengths_ang": {"H": [1.01, 1.01], "C": [1.38]}, "height_over_the_clean_face's_outermost_heavy_atom_ang": 2.3, "binding_energy_eV": {"r²SCAN": 404.22, "HSE06": 404.14, "PBEsol": 404.2}, "shifts": [{"from": "free aniline's N bonded to 2 H and C", "eV": {"r²SCAN": -1.07, "HSE06": -1.14, "PBEsol": -1.11}, "initial-state_part_in_r²SCAN_eV": 0.64, "final-state_part_in_r²SCAN_eV": -1.71}], "in_r²SCAN": {"bader_charge_without_and_with_the_hole_e": [-1.28, -1.27], "species'_gain_of_bader_electrons_with_the_hole": 0.27, "correction_for_the_hole's_images_already_included_eV": 2.21}}, {"line": "C 1s", "atom": "C3", "which_is": "C in aniline, bonded to 2 C and N", "atoms_like_it_with_itself": 1, "bond_lengths_ang": {"C": [1.36, 1.49], "N": [1.38]}, "height_over_the_clean_face's_outermost_heavy_atom_ang": 1.8, "binding_energy_eV": {"r²SCAN": 290.1, "HSE06": 290.13, "PBEsol": 290.15}, "shifts": [{"from": "free aniline's C bonded to N and 2 C", "eV": {"r²SCAN": -1.23, "HSE06": -1.28, "PBEsol": -1.25}, "initial-state_part_in_r²SCAN_eV": 0.79, "final-state_part_in_r²SCAN_eV": -2.02}], "in_r²SCAN": {"bader_charge_without_and_with_the_hole_e": [0.24, -0.8], "species'_gain_of_bader_electrons_with_the_hole": 0.4, "correction_for_the_hole's_images_already_included_eV": 2.09}}, {"line": "C 1s", "atom": "C4", "which_is": "C in aniline, bonded to H and 2 C", "atoms_like_it_with_itself": 1, "bond_lengths_ang": {"H": [1.09], "C": [1.36, 1.49]}, "height_over_the_clean_face's_outermost_heavy_atom_ang": 1.4, "binding_energy_eV": {"r²SCAN": 288.35, "HSE06": 288.33, "PBEsol": 288.46}, "shifts": [{"from": "free aniline's C bonded to H and 2 C (the one at 289.86 eV in r²SCAN, 1.39 and 1.40 Å from its heavy neighbours)", "eV": {"r²SCAN": -1.51, "HSE06": -1.58, "PBEsol": -1.5}, "initial-state_part_in_r²SCAN_eV": 0.56, "final-state_part_in_r²SCAN_eV": -2.07}], "in_r²SCAN": {"bader_charge_without_and_with_the_hole_e": [0.11, -1.23], "species'_gain_of_bader_electrons_with_the_hole": 0.38, "correction_for_the_hole's_images_already_included_eV": 2.09}}, {"line": "C 1s", "atom": "C5", "which_is": "C in aniline, bonded to H and 2 C", "atoms_like_it_with_itself": 2, "bond_lengths_ang": {"H": [1.09], "C": [1.34, 1.48]}, "height_over_the_clean_face's_outermost_heavy_atom_ang": 1.4, "doubt": "Its energy was slow to settle, probably as electrons drifted into a level that the hole pulls down. So every functional's value may include some or all of that transfer, and a measured line may be split, or lie higher. ", "binding_energy_eV": {"r²SCAN": 288.84, "HSE06": 288.86, "PBEsol": 288.9}, "shifts": [{"from": "free aniline's C bonded to H and 2 C (the one at 289.69 eV in r²SCAN, 1.39 and 1.39 Å from its heavy neighbours)", "eV": {"HSE06": -0.88, "PBEsol": -0.87}, "initial-state_part_in_r²SCAN_eV": 1.12, "final-state_part_in_r²SCAN_eV": -1.97}], "in_r²SCAN": {"bader_charge_without_and_with_the_hole_e": [-0.02, -1.23], "species'_gain_of_bader_electrons_with_the_hole": 0.4, "range_of_the_like_atoms'_initial-state_shifts_from_this_one_eV": [0.0, 0.06], "correction_for_the_hole's_images_already_included_eV": 2.07}}, {"line": "Si 2p3/2", "atom": "Si6", "which_is": "surface Si bonded to 3 Si, and to C of the species", "atoms_like_it_with_itself": 1, "bond_lengths_ang": {"Si": [2.34, 2.35, 2.36], "species C": [2.01]}, "height_over_the_clean_face's_outermost_heavy_atom_ang": -1.0, "binding_energy_eV": {"r²SCAN": 104.24, "HSE06": 104.29, "PBEsol": 104.37}, "shifts": [{"from": "the substrate's own line", "eV": {"r²SCAN": 0.16, "HSE06": 0.19, "PBEsol": 0.15}, "initial-state_part_in_r²SCAN_eV": 0.07, "final-state_part_in_r²SCAN_eV": 0.09}], "in_r²SCAN": {"bader_charge_without_and_with_the_hole_e": [0.75, -0.92], "correction_for_the_hole's_images_already_included_eV": 1.84}}, {"line": "Si 2p3/2", "atom": "Si7", "which_is": "surface Si bonded to 3 Si, and to C of the species", "atoms_like_it_with_itself": 1, "bond_lengths_ang": {"Si": [2.43, 2.43, 2.59], "species C": [2.01]}, "height_over_the_clean_face's_outermost_heavy_atom_ang": 0.2, "binding_energy_eV": {"r²SCAN": 104.45, "HSE06": 104.51, "PBEsol": 104.57}, "shifts": [{"from": "the substrate's own line", "eV": {"r²SCAN": 0.38, "HSE06": 0.41, "PBEsol": 0.35}, "initial-state_part_in_r²SCAN_eV": 0.49, "final-state_part_in_r²SCAN_eV": -0.11}], "in_r²SCAN": {"bader_charge_without_and_with_the_hole_e": [0.62, -0.46], "correction_for_the_hole's_images_already_included_eV": 1.85}}], "agreement_of_the_functionals": {"shifts_whose_sign_they_agree_on": 7, "shifts_whose_sign_they_disagree_on": 0, "their_mean_span": "0.06 eV, or 7% of the shifts' mean size"}, "clean_face's_top_atoms'_binding_energies_in_r²SCAN_eV": ["Si bonded to 4 Si, 0.0 Å deep: 104.58", "Si bonded to 3 Si, 0.7 Å deep: 103.16", "Si bonded to 4 Si, 1.3 Å deep: 104.15", "Si bonded to 4 Si, 1.8 Å deep: 104.14"], "structure": {"about": "In Å, with z along the outward normal. The atoms with lines are numbered, and the rest of the species and the slab's nearest atoms follow.", "cell_ang": [[13.315, 0.0, 0.0], [-6.657, 11.531, 0.0], [0.0, 0.0, 23.0]], "atoms": ["C1 0.00 0.00 0.00", "N2 2.00 1.31 0.38", "C3 0.69 1.31 -0.07", "C4 0.07 2.42 -0.53", "C5 -2.10 1.25 -0.47", "Si6 -1.55 2.64 -2.92", "Si7 0.50 -0.94 -1.71", "C -1.36 2.45 -0.93", "C -1.48 0.14 -0.04", "H 2.50 0.44 0.28", "H 2.56 2.10 0.10", "H 0.63 3.36 -0.57", "H -1.86 3.36 -0.56", "H -3.18 1.28 -0.49", "H -2.06 -0.72 0.28", "H 0.35 -0.60 0.85", "Si 0.62 2.68 -3.79", "Si -2.68 0.77 -3.78", "Si -2.67 4.57 -3.71", "Si -1.42 -1.16 -3.17", "Si 1.65 0.62 -3.19", "Si 1.61 -2.86 -3.05", "Si 0.63 -1.16 -4.35", "Si 1.69 4.74 -3.20", "Si -5.00 0.88 -3.19", "Si 0.64 6.56 -1.90", "Si -6.06 2.69 -1.90"]}, "run_times": ["the ground state of a slab in VASP, in PBEsol and then r²SCAN, with its answer to a field (101 atoms): 688 s on 16 vCPUs (Intel Xeon).", "the ground state of a slab in VASP, in PBEsol and then r²SCAN and then HSE06 (101 atoms): 1,369 s on 16 vCPUs (Intel Xeon).", "a core hole of a slab in VASP, in PBEsol and then r²SCAN, 7 runs (101 atoms): 339 to 540 s each on 16 vCPUs (AMD EPYC, Intel Xeon).", "a core hole of a slab in VASP, in PBEsol and then r²SCAN and then HSE06, 7 runs (101 atoms): 528 to 844 s each on 16 vCPUs (AMD EPYC, Intel Xeon)."]}